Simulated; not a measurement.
{"formula": "MgFeVO4", "space_group": "P4_1", "property": "refractive index and optical absorption", "method": {"name": "r²SCAN+U by independent particles, moved to HSE06's gap, without excitons, local fields, phonons or spin–orbit coupling", "program": "dft", "known_error": "We have no test on magnets, and in our tests on 54 other crystals with direct gaps over 1.2 eV, it missed the refractive index measured below the gap by 3% on average."}, "notes": ["HSE06 can hold up moments and open a false gap in a compound that is really a metal, as many with one d electron or a mixed valence are.", "The onsets share the error of HSE06's gap. In our tests on 44 magnetic insulators of 3d metals, HSE06 missed the measured gap, mostly an edge of absorption, by 0.7 eV on average, and was usually too wide.", "The remaining notes are on the crystal's structure and ground state.", "In our tests on oxides, the gap in r²SCAN with a U missed measured ones by 0.5 eV on average, and was about as often too wide as too narrow.", "r²SCAN+U can choose the wrong magnetic order, or give one to a crystal that really has none.", "With a U, an order of the d orbitals can distort a crystal far more than it really does."], "caution": "Some of these results are doubtful; see the notes after them.", "values": {"refractive_index_at_long_wavelengths": 2.17, "electronic_permittivity": 4.71, "refractive_index_at_589_nm": 2.65, "refractive_index_at_589_nm_by_polarisation": {"across c": 2.62, "along c": 2.72}, "birefringence_at_long_wavelengths": 0.036, "birefringence_at_589_nm": 0.091, "abbe_number": null, "onset_of_direct_absorption_at_1_per_μm_eV": 2.06, "onset_above_band_gap_eV": 0.1, "onset_of_direct_absorption_at_10_per_μm_eV": 2.23, "direct_absorption_at_589_nm_per_μm": 1.7, "efficiency_of_an_ideal_solar_cell_0.5_μm_thick_by_direct_absorption_percent": 20.1}, "structure": {"cell": {"a": 5.987, "c": 8.391}, "sites": [["Mg", "4a", 0.2466, 0.2501, 0], ["Fe", "4a", 0.0015, 0.2514, 0.6219], ["V", "4a", 0.2524, 0.4994, 0.3768], ["O", "4a", 0.0195, 0.2477, 0.3835], ["O", "4a", 0.0251, 0.7441, 0.3667], ["O", "4a", 0.247, 0.486, 0.6134], ["O", "4a", 0.2557, 0.5201, 0.1361]], "relaxed_in": "r²SCAN+U (U = 2.5 eV on Fe and 1 eV on V)", "starting_structure": "a calculated one from the Open Quantum Materials Database"}, "ground_state": {"method": "r²SCAN+U", "program": "dft", "energy_above_hull_meV_per_atom": 15, "magnetic_order": "ferrimagnetic"}, "notes_on_the_results": {"notes": ["Every transition is moved up by 1.03 eV, which makes the least direct gap 2.03 eV, as in HSE06. The band gap in HSE06 is 1.96 eV, and without phonons nothing is absorbed between the two.", "The transition across r²SCAN+U's least direct gap, at X, is weak: its Kane energy 2|p|²/m is 0.05 eV, as a mean over polarisations (0.00 across c and 0.16 along c). No transition at that point up to 3.0 eV higher has a mean Kane energy of 1 eV.", "Some polarisation reaches 1 per μm at 2.03 eV, and at 2.15 eV all of them do, a spread of 0.12 eV. By axis, it is first reached at 2.15 eV across c and 2.03 eV along c.", "Up to 9 eV, the mean ε₂, smoothed by 0.1 eV, has 5 peaks, of which the lowest in energy and the most prominent are 4.2 at 2.6 eV, 1.8 at 5.2 eV, 4.8 at 6.6 eV and 5.7 at 7.9 eV.", "Light of 589 nm lies above the direct gap, so the index there is the real part of a complex one, which we haven't tested and which can change fast with the wavelength. The mean index rises by 0.1397 from 656 to 486 nm, for an Abbe number of 11.9, which doesn't count, since the crystal absorbs at or near those wavelengths.", "Sunlight (AM1.5G) offers 15.5 mA/cm² above the band gap of 1.96 eV, of which a film 500 nm thick on a mirror, with no reflection at its front, absorbs 13.2 by direct transitions. With only the radiative loss of a perfect absorber with that gap, a film's efficiency would be 20.1%. That is as uncertain as the absorption near the edge.", "The shift exceeds the gap that it corrects, so the strength of the absorption near the edge is uncertain. Where that absorption is strong, the index is uncertain too, even at long wavelengths. In a magnet one shift for all transitions is crude, and those within an ion's own shell, which colour many such crystals, are missing.", "The remaining notes are on the crystal's structure and ground state.", "The crystal's structure is within 0.1 Å of space group P4_122.", "The crystal's relaxation began in space group P4_122 with 28 atoms in the primitive cell, and didn't keep that symmetry."]}, "run_times": {"this_property": ["HSE06 single point with band energies (28 atoms, 32 k-points, bands at 1 k-point, spin-polarised): 92 s on 16 vCPUs (AMD EPYC).", "r²SCAN+U single point with independent-particle optics (28 atoms, 150 k-points, 75-point k-mesh for the optics, 243 bands, k·p interpolation between the k-points, spin-polarised): 81 s on 16 vCPUs (AMD EPYC).", "r²SCAN+U single point with independent-particle optics (28 atoms, 150 k-points, 1 k-point for the optics, 75 empty bands, spin-polarised): 1.9 min on 16 vCPUs (AMD EPYC).", "Together these used 77 vCPU-minutes."]}}